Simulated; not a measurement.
{"formula": "Co2Rh5Ir3", "space_group": "C2/m", "property": "plasma frequency and Fermi velocity", "method": {"name": "r²SCAN", "program": "The DFT code and BoltzTraP2 26.3.1", "known_error": "In our tests on 28 metals, its plasma frequencies missed the measured ones by 13% in the median and were mostly too high, most of all in the magnets Fe and FeSn, at 1.7 and 2.6 times the measured."}, "notes": ["BoltzTraP2 interpolated the bands from 9362 irreducible k-points. The sums over the Fermi surface are at 300 K, without spin–orbit coupling. The plasma frequency is Drude's, unscreened. All electrons are taken to have one mean free path λ, which isn't calculated. Correlations that make electrons heavier are left out.", "These are the figures of the magnetic order that is given, and can change much with that order.", "The remaining notes are on the crystal's structure and ground state.", "r²SCAN puts the magnetic metals Cr, Fe and Co too low in energy beside many of their compounds, so one that has been made can seem unstable, most of all where that element is among its competing phases.", "r²SCAN can give a metal moments that are too large, or that the real one lacks, and can choose the wrong order."], "structure": {"cell": {"a": 8.83, "b": 2.679, "c": 11.593, "beta": 101.62}, "sites": [["Co", "4i", 0.4006, 0, 0.8016], ["Rh", "2a", 0, 0, 0], ["Rh", "4i", 0.1979, 0, 0.3944], ["Rh", "4i", 0.2989, 0, 0.1011], ["Ir", "2d", 0, 0.5, 0.5], ["Ir", "4i", 0.0989, 0, 0.7035]], "relaxed_in": "r²SCAN", "starting_structure": "a calculated one from the Alexandria database"}, "values": {"plasma_frequency_eV": 5.07, "rms_fermi_velocity_1e5_m_per_s": 3.45, "resistivity_times_mean_free_path_1e-16_ohm_m2": 7.37, "lowest_plasma_frequency_eV": 3.8, "highest_plasma_frequency_eV": 6.66, "resistivity_times_mean_free_path_along_best_axis_1e-16_ohm_m2": 4.61, "resistivity_times_mean_free_path_along_worst_axis_1e-16_ohm_m2": 10.9}, "ground_state": {"method": "r²SCAN", "program": "dft", "energy_above_hull_meV_per_atom": 45, "magnetic_order": "antiferromagnetic"}, "notes_on_the_results": {"notes": ["The plasma frequency is 6.66 eV along b, 4.26 at 4° from the normal to the ab plane and 3.80 at 4° from a, with a root mean square of 5.07. On their own k-mesh, these sums have 1.11 states per eV and atom at the Fermi level.", "The resistivity times λ is 4.61 × 10⁻¹⁶ Ω m² along b, 10.1 at 14° from c and 10.9 at 14° from the normal to the bc plane, with a harmonic mean of 7.37."]}, "run_times": {"this_property": ["r²SCAN single point with band energies, 36 runs (10 atoms, 720 k-points, spin-polarised): from 86 s (bands at 148 k-points) to 4.1 min (bands at 469 k-points) on 16 vCPUs (Intel Xeon), summing to 87 min.", "BoltzTraP2, band interpolation and Boltzmann transport, 3 runs (10 atoms, 28 bands): from 9 s (148 irreducible k-points) to 13 s (1,130 irreducible k-points) on 4 vCPUs (AMD EPYC), summing to 34 s.", "BoltzTraP2, band interpolation and Boltzmann transport, 2 runs (10 atoms, 28 bands): 45 s (3,310 irreducible k-points) and 4.1 min (9,362 irreducible k-points) on 32 vCPUs (AMD EPYC).", "Together these used 26 vCPU-hours."]}}